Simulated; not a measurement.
{"formula": "Hf15SiO32", "space_group": "P1", "property": "band gap", "method": {"name": "HSE06, without phonons or spin–orbit coupling, but for the values that name the coupling", "program": "dft", "known_error": "In our tests on crystals other than halides to which it gave 4 to 6 eV, HSE06 missed 14 measured band gaps by 0.4 eV on average, nearly always too narrow, and 28 edges of absorption by as much, either way."}, "notes": ["Whether the gap is direct is left open, since the calculated cell is nearly 4 copies of a smaller one, whose bands it folds together.", "The change that spin–orbit coupling makes to the gap is from HSE06 made self-consistent with it."], "values": {"band_gap_eV": 5.86, "gap_type": null, "least_direct_gap_eV": null, "band_gap_with_spin_orbit_eV": 5.85}, "structure": {"cell": {"a": 6.767, "b": 7.937, "c": 10.221, "alpha": 90.15, "beta": 90.93, "gamma": 92.72}, "sites": [["Hf", "1a", 0, 0, 0], ["Hf", "1a", 0.0004, 0.0068, 0.5012], ["Hf", "1a", 0.0176, 0.4348, 0.0468], ["Hf", "1a", 0.243, 0.7469, 0.7912], ["Hf", "1a", 0.2538, 0.7452, 0.2986], ["Hf", "1a", 0.2606, 0.1942, 0.7528], ["Hf", "1a", 0.2766, 0.1834, 0.2528], ["Hf", "1a", 0.5017, 0.5012, 0.0059], ["Hf", "1a", 0.5038, 0.4979, 0.5094], ["Hf", "1a", 0.5158, 0.9389, 0.0429], ["Hf", "1a", 0.5177, 0.9429, 0.5458], ["Hf", "1a", 0.7493, 0.2602, 0.7903], ["Hf", "1a", 0.7557, 0.6879, 0.7518], ["Hf", "1a", 0.7674, 0.2554, 0.3016], ["Hf", "1a", 0.7697, 0.6921, 0.2535], ["Si", "1a", 0.0491, 0.4481, 0.547], ["O", "1a", 0.0291, 0.598, 0.6672], ["O", "1a", 0.041, 0.2286, 0.8902], ["O", "1a", 0.0492, 0.6167, 0.1842], ["O", "1a", 0.0579, 0.2213, 0.3889], ["O", "1a", 0.2062, 0.9659, 0.6495], ["O", "1a", 0.2069, 0.5611, 0.4396], ["O", "1a", 0.2175, 0.5634, 0.9283], ["O", "1a", 0.2222, 0.9548, 0.1463], ["O", "1a", 0.2774, 0.375, 0.61], ["O", "1a", 0.2913, 0.9779, 0.8997], ["O", "1a", 0.3007, 0.3692, 0.1188], ["O", "1a", 0.3034, 0.9762, 0.402], ["O", "1a", 0.459, 0.7196, 0.6476], ["O", "1a", 0.4643, 0.3117, 0.8737], ["O", "1a", 0.471, 0.7085, 0.1516], ["O", "1a", 0.4845, 0.3228, 0.3678], ["O", "1a", 0.5387, 0.7285, 0.894], ["O", "1a", 0.5389, 0.1295, 0.6762], ["O", "1a", 0.549, 0.7173, 0.3966], ["O", "1a", 0.5577, 0.1173, 0.1829], ["O", "1a", 0.6644, 0.4621, 0.6736], ["O", "1a", 0.7185, 0.0649, 0.9257], ["O", "1a", 0.7205, 0.0631, 0.4273], ["O", "1a", 0.7227, 0.4581, 0.159], ["O", "1a", 0.7929, 0.4811, 0.9108], ["O", "1a", 0.7967, 0.8785, 0.6213], ["O", "1a", 0.7996, 0.8634, 0.1129], ["O", "1a", 0.8336, 0.4637, 0.4429], ["O", "1a", 0.9608, 0.2512, 0.6352], ["O", "1a", 0.9696, 0.8095, 0.8649], ["O", "1a", 0.9719, 0.2052, 0.147], ["O", "1a", 0.9743, 0.8193, 0.3681]], "relaxed_in": "r²SCAN", "starting_structure": "a calculated one from the Open Quantum Materials Database"}, "ground_state": {"method": "r²SCAN", "program": "dft", "energy_above_hull_meV_per_atom": 51, "band_gap_eV": 4.74, "band_gap_with_spin_orbit_eV": 4.74, "magnetic_order": "none"}, "run_times": {"this_property": ["HSE06 single point with band energies, 2 runs (48 atoms): 84 s (8 k-points, bands at 2 k-points) and 2.6 min (12 k-points, bands at 8 k-points) on 32 vCPUs (Intel Xeon).", "HSE06+SOC single point with band energies (48 atoms, 8 k-points, bands at 2 k-points): 12 min on 32 vCPUs (Intel Xeon).", "Together these used 8.6 vCPU-hours."]}}